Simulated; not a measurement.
{"formula": "Fr2KAmCl6", "space_group": "Fm-3m", "property": "magnetic ordering temperature, exchange couplings and magnons", "method": {"name": "r²SCAN+rVV10 fit to collinear orders' energies, with a classical Monte Carlo", "program": "The DFT code and UppASD 6.0.2", "known_error": "Our tests had too few crystals with such spins to give its error."}, "notes": ["These values belong to the calculated collinear order, which may well not be the real one, and another order would have others.", "The couplings are from the energies of collinear orders, with the relaxed crystal held. 8 runs were made, in cells of up to 40 atoms. The k-meshes have 16 to 36 points. The order's distortion, which is averaged out of the structure, is left out of these runs too. It lowers the calculated order, so the model can understate that order's stability and its ordering temperature.", "The Curie–Weiss temperature is much rougher than an ordering temperature, and can have the wrong sign where couplings compete.", "With the same couplings, quantum spins S would have mean-field and Curie–Weiss temperatures (S + 1)/S times as large as these classical ones.", "The remaining notes are on the crystal's structure and ground state.", "Nearly all the compounds of Am and Fr from which the hull is built are copies of like elements' compounds, so a missing competing phase is likelier than usual.", "A partly filled 5f shell has several states in r²SCAN, and a calculation can end in one that is up to 0.1 eV per atom above the lowest, with another gap and another ranking of the magnetic orders. In our tests against measurement, r²SCAN bound trivalent americium too weakly, by about 0.8 eV for each Am atom, and tetravalent by 0.4. So it can make americium divalent where it really isn't.", "The ground state's moments on americium are the spins alone, without the orbital moments that spin–orbit coupling brings. In trivalent americium, the usual kind, the orbital moment cancels the spin, so americium may really have no moment.", "r²SCAN puts the filled 5f levels of americium too high and the empty ones too low, so the real gap may be much wider than r²SCAN's, as it was by 1.5 to 2 eV in our tests of three dioxides.", "With spin–orbit coupling a gap in r²SCAN+rVV10 is usually too narrow, so it needn't be nearer the real one than the gap without.", "r²SCAN+rVV10 can choose the wrong magnetic order, or give one to a crystal that really has none."], "caution": "Some of these results are doubtful; see the notes after them.", "structure": {"cell": {"a": 11.238}, "sites": [["Fr", "8c", 0.25, 0.25, 0.25], ["K", "4a", 0, 0, 0], ["Am", "4b", 0.5, 0.5, 0.5], ["Cl", "24e", 0.2609, 0, 0]], "relaxed_in": "r²SCAN+rVV10", "starting_structure": "a guess, made by putting other elements into another crystal's structure, with its cell estimated from like compounds, by learned potentials and a fit to DFT's volumes"}, "values": {"curie_temperature_K": null}, "ground_state": {"method": "r²SCAN+rVV10", "program": "dft", "energy_above_hull_meV_per_atom": 12, "magnetic_order": "ferromagnetic", "kind_of_order_is_decided_in_this_method": false}, "notes_on_the_results": {"notes": ["The fit is too poor for any of the figures below to be given as a value. Such a misfit comes from couplings of more than two spins, from orbitals that are filled differently in different orders, or from longer couplings than could be fitted.", "They are fitted to E = −Σ J e·e over pairs of unit vectors, so a positive J favours parallel spins. There is 1 coupling, out to 7.9 Å, which takes in those of longer bonds. The fit misses the energies by 0.31 meV per spin, where those energies span 1.1 meV per spin. The spins are Am 6.0 μB, by the orders' net moments. Spin–orbit coupling is left out, and the functional describes the f moments of Am badly, so what follows may be far from the truth.", "The chief couplings in meV, each with the first atom's number of such neighbours: Am–Am +0.08 (12 at 7.95 Å).", "All of one atom's couplings add up to: Am +0.95 meV.", "In the model this order is stable against every small turn, so no spiral, canting or other order lies lower.", "In a classical Monte Carlo (UppASD) it orders at 2.9 K, against 3.7 K in mean field. The Curie–Weiss temperature is +3.7 K for these classical spins.", "Magnons, by UppASD's linear spin-wave theory without anisotropy: their band is 0.42 meV wide, and the stiffness D of ħω = Dq² is 3.3 meV Å². That is an exchange stiffness A of 0.02 pJ/m.", "The remaining notes are on the crystal's structure and ground state.", "The magnetic order is undecided, since the lowest states are too close to rank with confidence. The spins lie 7.9 Å or more apart and hardly couple, so they would be paramagnetic at all but the lowest temperatures.", "A distortion to a lower symmetry strains the crystal by up to 1.5%, which is averaged out in the structure that is given."]}, "run_times": {"this_property": ["r²SCAN+rVV10 single point, 8 runs (spin-polarised): from 33 s (20 atoms, 36 k-points) to 24 min (40 atoms, 16 k-points) on 16 vCPUs (Intel Xeon), summing to 40 min.", "UppASD, classical Heisenberg Monte Carlo temperature scan with the model's ground state and spin waves (1 spin and 6 couplings per cell, supercells of some thousands of spins): 24 s on 16 vCPUs (AMD EPYC).", "Together these used 11 vCPU-hours."]}}